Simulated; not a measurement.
{"formula": "C10H14N8O4S2", "space_group": "P2_1/c", "property": "point defect", "of": {"defect": "F on O's site", "site": ["O", "4e", 0.4067, 0.5434, 0.6483]}, "method": {"name": "r²SCAN+rVV10 supercell at one k-point, searched from several starting structures in PBEsol, corrected for its size, and set against HSE06's band edges", "program": "VASP 6.6.1, with our DFT code for the band edges and the permittivity, and pydefect 0.10.1 for the correction"}, "notes": ["Charges from +1 to −1 were calculated, in a supercell of 152 atoms whose images lie 12.1 Å apart. There, at one mean-value k-point, away from Γ, VASP relaxed twelve defect structures with PBEsol, and then, with r²SCAN+rVV10, the best at each charge that the defect held. A relaxation stops, often at its first step in the second functional, once it is predicted to gain under 4 meV more in the first or 8 meV in the second, and that gain is counted. One that runs out of steps may have up to 50 meV left. The size correction (after Kumagai and Oba) uses a static permittivity of 3.3 to 4.2 by axis. Of two sites it is on the one that is lowest at a charge of +1, by 0.09 eV in PBEsol. Its other charges were started only there, and on another site its levels may differ.", "The remaining notes are on the crystal's structure and ground state.", "In a crystal of molecules, the gap in r²SCAN+rVV10 was typically 35 to 45% narrower than by G₀W₀ in our tests."], "caution": "Some of these results are doubtful; see the notes after them.", "values": {"host_band_gap_eV": 4.99, "stable_charges": [1, -1], "transition_levels": [{"charges": "+1/-1", "above_valence_band_eV": 2.65, "below_conduction_band_eV": 2.33}], "formation_energy_with_fermi_level_at_valence_band_top_eV": {"+1": -0.31, "0": 2.45, "-1": 5.0}, "formation_energy_with_fermi_level_in_mid_gap_eV": 2.18, "growth_for_these_energies": {"chemical_potentials_from_elements_at_0_K_eV": {"F": -3.44, "O": -2.3}, "in_equilibrium_with": ["the phases into which the crystal would decompose, in its place", "elemental C", "elemental S", "solid C₃H₆N₆", "solid (NH₄)₂SO₄ from the Materials Project", "solid NH₄F from the Materials Project"]}, "capture_of_a_carrier": {"charge_before": -1, "captures": "hole", "zero_phonon_line_eV": 2.55, "relaxation_energy_eV": 0.77, "mean_phonon_energy_meV": null, "huang_rhys_factor": null, "classical_barrier_to_nonradiative_capture_eV": null, "emission_peak_if_radiative_eV": 1.78, "emission_width_at_300_K_eV": 0.63}}, "structure": {"cell": {"a": 6.108, "b": 11.164, "c": 10.744, "beta": 93.08}, "sites": [["C", "4e", 0.0303, 0.2206, 0.4942], ["C", "4e", 0.2488, 0.5987, 0.0081], ["C", "4e", 0.3207, 0.0551, 0.1563], ["C", "4e", 0.3888, 0.1596, 0.0785], ["C", "4e", 0.4537, 0.5379, 0.0511], ["H", "4e", 0.0957, 0.7135, 0.2518], ["H", "4e", 0.1479, 0.0076, 0.2939], ["H", "4e", 0.2748, 0.6925, 0.6913], ["H", "4e", 0.3835, 0.2433, 0.1304], ["H", "4e", 0.4209, 0.0169, 0.6326], ["H", "4e", 0.429, 0.1065, 0.4163], ["H", "4e", 0.4495, 0.6417, 0.4546], ["O", "4e", 0.1641, 0.0787, 0.2316], ["O", "4e", 0.4067, 0.5434, 0.6483], ["N", "4e", 0.0445, 0.1614, 0.5999], ["N", "4e", 0.1339, 0.5847, 0.9023], ["N", "4e", 0.151, 0.6839, 0.0765], ["N", "4e", 0.2246, 0.7201, 0.1957], ["S", "4e", 0.2074, 0.1726, 0.9388]], "relaxed_in": "r²SCAN+rVV10", "starting_structure": "a measured one from the Crystallography Open Database"}, "ground_state": {"method": "r²SCAN+rVV10", "program": "our DFT code", "energy_above_hull_meV_per_atom": 243, "magnetic_order": "none"}, "notes_on_the_results": {"notes": ["Aligned by the mean electrostatic potential, HSE06's valence-band top lies 0.48 eV below r²SCAN+rVV10's, and its conduction-band bottom 0.51 eV above r²SCAN+rVV10's, whose gap is 4.00 eV with the supercell's settings. Unless it is said below, a deep level stays put while those edges move, so its depth changes by that edge's shift.", "The level (+1/−1) takes more than one electron at once (negative U), and there the charge 0 lies 0.10 eV higher.", "At a charge of +1, it has 1 C at 1.37 Å, where O had 1 C at 1.22 Å. At a charge of −1, it has 1 C at 1.43 Å, where O had 1 C at 1.22 Å, and lies 0.9 Å off the site, and one H atom has moved 2.2 Å off its site.", "By these energies the crystal can't form from H₂, N₂ and O₂ at 1000 K and 1 bar (−0.71 eV for H, −1.03 eV for N and −1.10 eV for O), so, of the growths that its competing phases allow, the one that needs the least of those gases is taken, whether or not it is the best. These energies put the crystal 241 meV per atom above its competing phases of other formulas, so it is taken as level with them, which narrows the chemical potentials' range or fixes them.", "At a charge of −1 the defect can capture a hole from the valence-band top, which frees 2.55 eV. The atoms then rearrange, by 6.6 amu^½ Å in mass-weighted distance, and give 0.77 eV to phonons, so the emission peaks at 1.78 eV. Of that relaxation, 0.14 eV is the correction for the cell's size, mostly for the ions' polarisation beyond it. The motion and its forces are only those within the cell. An atom moves by 1.5 Å or more, so that distance is too long if a like site lies nearer. By the forces that set off that motion, the phonons' mean energy is 88 meV, and so the Huang–Rhys factor is 8.7. That makes the band 0.61 eV wide at half its height in the cold, and 0.63 eV at 300 K. The two states' parabolas cross 1.0 eV up, which is the classical barrier to capture without light. Any error in HSE06's gap passes into these energies. This capture is at the level (0/−1), 2.55 eV above the valence-band top and 2.44 eV below the conduction-band bottom. That isn't among the levels above, since the state at a charge of 0 misses being stable by 0.10 eV where it comes nearest. In that state, with one unpaired electron and 66% of the atoms' spin on one S and one C, it has 1 C at 1.41 Å, where O had 1 C at 1.22 Å. One pair of parabolas doesn't describe so long a move, so the phonons' energy, the Huang–Rhys factor and the barrier can't be trusted. The hole is taken from its band's edge, though by this method it first traps itself in this crystal, by 0.64 eV, which would lower the zero-phonon line by as much. In our tests in GaN, this method's emission peaks were 0.15 to 0.9 eV too low.", "With the Fermi level less than 0.31 eV above the valence-band top its energy is below zero, so it would form until it had pushed the Fermi level back. No growth is in equilibrium with so unstable a crystal. Its own atoms' chemical potentials are on average 0.24 eV higher than those that are used, and one element's may be many times that, which would shift the formation energies, but not the levels. The supercell's shape and volume were held, and the strain around this F reaches its images, so the formation energies may be too high or too low.", "Only the nearest neighbours are listed, so longer bonds may be left out. HSE06 often makes so wide a gap too narrow, by a few tenths of an eV or, in the widest, by over 2 eV, so levels may lie further from one edge or both than is given, and one just inside the true gap may be missed. The edges' error also passes into the formation energies of charged states, and of those with a shallow or localised carrier.", "The remaining notes are on the crystal's structure and ground state.", "Its volume ends 6% smaller than in the measured structure from which it began. The calculation leaves out thermal and zero-point expansion."], "on_the_method": {"known_error": "Twenty donors' levels were 0.15 eV from measured ones on average, but the seven deeper than 0.1 eV were 0.4 off and the worst 1.4; formation energies were 0.5 eV off for Schottky and Frenkel pairs, nearly all in halides, and a like calculation of neutral oxygen vacancies was 0.8 eV off."}}, "run_times": {"this_property": ["Our DFT code, r²SCAN single point, 2 runs (76 atoms): 15 s (16 k-points) and 33 s (54 k-points) on 16 vCPUs (Intel Xeon).", "Our DFT code, r²SCAN single point with band energies, 4 runs (76 atoms): from 27 s (16 k-points, bands at 26 k-points) to 85 s (16 k-points, bands at 64 k-points) on 16 vCPUs (Intel Xeon), summing to 3.3 min.", "Our DFT code, HSE06 single point with band energies (76 atoms, 12 k-points, bands at 2 k-points): 3.6 min on 32 vCPUs (Intel Xeon).", "Our DFT code, r²SCAN DFPT Γ-point phonons, permittivity and Born charges with their ground state (76 atoms, 16 k-points, further k-points of its own for the field's response): 3.4 min on 16 vCPUs (AMD EPYC).", "pydefect, finite-size charge corrections, 14 runs: 2 to 4 s each on 4 vCPUs, summing to 35 s.", "Its runs, timed or not, include those on the perfect crystal, and any on an element, but not those behind its hull of competing phases."]}}